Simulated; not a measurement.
{"formula": "Ag2BiF5", "space_group": "Pnma", "property": "spin–orbit splittings at the band edges", "method": {"name": "r²SCAN with spin–orbit coupling", "program": "dft", "known_error": "In our tests on 11 semiconductors with no atom heavier than tellurium, r²SCAN's split-off energies were typically 5% under the measured ones (in Carrier and Wei, arXiv:cond-mat/0403409), while its gaps are usually too narrow, and its spin splittings have had only one test against measurement (Sakano et al., arXiv:1205.3005)."}, "notes": ["The bands, and so the gap, were made self-consistent with spin–orbit coupling, with no atom moved.", "The crystal has an inversion, which with time reversal keeps every level twofold, so no band's spins are split.", "The remaining notes are on the crystal's structure and ground state.", "r²SCAN puts Cu's and Ag's filled d levels too high, so such a compound's gap is typically 1 to 2 eV too narrow, and can close.", "With spin–orbit coupling a gap in r²SCAN is usually too narrow, so it needn't be nearer the real one than the gap without."], "caution": "The crystal's structure or ground state is in some doubt; see the notes after the results.", "structure": {"cell": {"a": 9.92, "b": 7.361, "c": 6.255}, "sites": [["Ag", "8d", 0.1665, 0.0066, 0.0442], ["Bi", "4c", 0.0071, 0.25, 0.5778], ["F", "4c", 0.0036, 0.25, 0.9484], ["F", "4c", 0.1804, 0.25, 0.3489], ["F", "4c", 0.2797, 0.25, 0.8148], ["F", "8d", 0.0885, 0.5421, 0.6572]], "relaxed_in": "r²SCAN", "starting_structure": "a calculated one from the Alexandria database"}, "values": {"r²SCAN_gap_without_the_coupling_eV": 3.13, "r²SCAN_gap_with_the_coupling_eV": 2.78, "valence_top_at": "Γ", "conduction_bottom_at": "Γ", "valence_spin_splitting_meV": 0, "valence_spin_splitting_coefficient_α_eV_Å": 0, "conduction_spin_splitting_meV": 0, "conduction_spin_splitting_coefficient_α_eV_Å": 0}, "ground_state": {"method": "r²SCAN", "program": "dft", "energy_above_hull_meV_per_atom": 21, "magnetic_order": "none"}, "notes_on_the_results": {"notes": ["Without the coupling, neither edge is a threefold level that lies clear of the other bands, so no split-off energy is given.", "The remaining notes are on the crystal's structure and ground state.", "The ground state's band edges weren't searched for again with spin–orbit coupling, so its gap with that may be too wide."]}, "run_times": {"this_property": ["r²SCAN+SOC single point with band energies (32 atoms, 24 k-points, with a search for the band edges over many further k-points): 30 s on 16 vCPUs (AMD EPYC)."]}}